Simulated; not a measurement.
{"formula": "Rb2Tl2ZnF6", "space_group": "C2/m", "property": "refractive index and optical absorption", "method": {"name": "r²SCAN by independent particles, moved to HSE06's gap, without excitons, local fields, phonons or spin–orbit coupling", "program": "dft", "known_error": "In our tests on 54 crystals with direct gaps over 1.2 eV, it missed the refractive index measured below the gap by 3% on average, while Abbe numbers were about a quarter too high, and absorption near the edge was often only half the measured."}, "notes": ["If p, d or f levels of Tl form a band edge, spin–orbit coupling mixes them, which can brighten a weak or forbidden transition, though not one that parity forbids, and can shrink the spread between polarisations.", "The onsets share the error of HSE06's gap. In our tests on ten halides of Tl or Pb, HSE06 without spin–orbit coupling missed the measured gap by 0.3 eV on average, either way.", "In our tests on five halides of Tl or Pb, HSE06's gap with the coupling was 0.4 to 1.0 eV narrower than the measured one.", "Coordinates of k are in the reciprocal axes of the conventional cell.", "The remaining notes are on the crystal's structure and ground state.", "Without spin–orbit coupling, the gap in r²SCAN of a halide of Tl or Pb is typically about 10% too narrow.", "With spin–orbit coupling a gap in r²SCAN is usually too narrow, so it needn't be nearer the real one than the gap without."], "caution": "Some of these results are doubtful; see the notes after them.", "structure": {"cell": {"a": 6.796, "b": 11.216, "c": 6.248, "beta": 104.93}, "sites": [["Rb", "4g", 0, 0.3444, 0], ["Tl", "4h", 0, 0.1654, 0.5], ["Zn", "2a", 0, 0, 0], ["F", "4i", 0.1758, 0, 0.756], ["F", "8j", 0.1752, 0.129, 0.1769]], "relaxed_in": "r²SCAN", "starting_structure": "a calculated one from the Alexandria database"}, "values": {"refractive_index_at_long_wavelengths": 1.63, "electronic_permittivity": 2.67, "refractive_index_at_589_nm": 1.66, "refractive_index_at_589_nm_by_polarisation": {"along b": 1.65, "at 32° from c": 1.66, "at 17° from a": 1.67}, "birefringence_at_long_wavelengths": 0.014, "birefringence_at_589_nm": 0.018, "abbe_number": 32, "onset_of_direct_absorption_at_1_per_μm_eV": 5.11, "onset_above_band_gap_eV": 0.41, "onset_of_direct_absorption_at_10_per_μm_eV": 5.38, "direct_absorption_at_589_nm_per_μm": 0, "efficiency_of_an_ideal_solar_cell_0.5_μm_thick_by_direct_absorption_percent": 0.0}, "ground_state": {"method": "r²SCAN", "program": "dft", "energy_above_hull_meV_per_atom": 83, "magnetic_order": "none"}, "notes_on_the_results": {"notes": ["Every transition is moved up by 0.94 eV, which makes the least direct gap 5.09 eV, as in HSE06. The band gap in HSE06 is 4.70 eV, and without phonons nothing is absorbed between the two.", "The transition across r²SCAN's least direct gap, at a point near k = (0.27, 1, 0.13), is weak: its Kane energy 2|p|²/m is 0.57 eV, as a mean over polarisations. The first transition at that point whose mean Kane energy is 1 eV or more lies 0.40 eV higher.", "Some polarisation reaches 1 per μm at 5.09 eV, and at 5.38 eV all of them do, a spread of 0.28 eV. The first polarisation lies along b and the last nearly perpendicular to the ab plane, 90° apart.", "Up to 12 eV, the mean ε₂, smoothed by 0.1 eV, has peaks of 2.5 at 5.6 eV, 2.3 at 6.5 eV, 3.1 at 8.0 eV and 1.5 at 9.7 eV.", "Spin–orbit coupling, which is left out, narrows the least direct gap by 0.19 eV, and may move the onsets by as much."]}, "run_times": {"this_property": ["HSE06 single point with band energies (11 atoms, 3×3×3 k-mesh, bands at 8 k-points): 15 s on 16 vCPUs (Intel Xeon).", "r²SCAN single point with independent-particle optics (11 atoms, 80 k-points, 94 bands, k·p interpolation between the k-points): 73 s on 4 vCPUs (Intel Xeon).", "r²SCAN single point with independent-particle optics (11 atoms, 80 k-points, 1 k-point for the optics, 24 empty bands): 30 s on 4 vCPUs (Intel Xeon).", "Together these used 11 vCPU-minutes."]}}